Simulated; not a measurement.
{"formula": "LaPt", "space_group": "Cmcm", "property": "electric field gradients and quadrupole couplings", "method": {"name": "r²SCAN", "program": "dft", "known_error": "In our tests on 74 crystals, 83 quadrupole couplings of various elements lay typically 10% from the measured ones, and within 25% four times in five, though small ones can be far off."}, "notes": ["The gradients are for atoms at rest. Vzz is the tensor's principal value of largest size. A coupling is the size of eQVzz/h, for the isotope's tabulated quadrupole moment Q (Stone, IAEA, INDC(NDS)-0833, 2021).", "Spin–orbit coupling is left out, which can move the gradients at and beside Pt. In our tests it moved some heavy elements' by next to nothing, and Bi's in Bi₂Se₃ by over half."], "values": {"sites": {"La": {"Vzz_1e21_V_per_m2": 2.34, "asymmetry": 0.07, "Vzz_axis": "along b (towards a neighbouring Pt)", "isotope": "139La", "quadrupole_coupling_size_MHz": 11.7, "highest_NQR_line_MHz": 2.5}, "Pt": {"Vzz_1e21_V_per_m2": null}}}, "structure": {"cell": {"a": 3.988, "b": 11.177, "c": 4.541}, "sites": [["La", "4c", 0, 0.1352, 0.25], ["Pt", "4c", 0, 0.4081, 0.25]], "relaxed_in": "r²SCAN", "starting_structure": "a calculated one from the Materials Project"}, "ground_state": {"method": "r²SCAN", "program": "dft", "energy_above_hull_meV_per_atom": 0, "magnetic_order": "none"}, "notes_on_the_results": {"notes": ["In 10²¹ V/m², Vzz comes out as +13.6 (asymmetry 0.18) at Pt. That isn't given as a value, since it's what is left of large parts that cancel, on which our codes have disagreed."]}, "run_times": {"this_property": ["r²SCAN single point with electric field gradients, 2 runs (4 atoms): 14 s (3,900 k-points) and 39 s (10,164 k-points) on 16 vCPUs (Intel Xeon)."]}}